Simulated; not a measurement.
{"formula": "BaSr2UO6", "space_group": "Pc", "property": "Bader charges", "method": {"name": "r²SCAN, with Bader's analysis of the density", "program": "our DFT code", "known_error": "In our tests on over 100 crystals, our DFT code's and VASP's mean charges of an element differed by 0.01 e in the median, and by about 0.3 e at most, in perchlorates, where our DFT code's match a calculation with all the electrons."}, "notes": ["A Bader charge is not an oxidation state: in a salt it's usually smaller, and in an alloy it also counts how the atoms share the space.", "Our own script averages the atoms' charges, and gives any maximum of the density on a bond between two like atoms of a non-metal or metalloid to those atoms.", "The values leave out spin–orbit coupling.", "The remaining notes are on the crystal's structure and ground state.", "Where empty 5f levels set the gap, that in r²SCAN can be far narrower than a hybrid functional's, and we haven't tested it against measurement.", "With spin–orbit coupling a gap in r²SCAN is usually too narrow, so it needn't be nearer the real one than the gap without."], "values": {"mean_charges_e": {"Ba": 1.57, "Sr": 1.62, "U": 2.93, "O": -1.29}, "mean_basin_volumes_Å3": {"Ba": 24.0, "Sr": 17.2, "U": 14.1, "O": 15.9}}, "structure": {"cell": {"a": 6.131, "b": 6.283, "c": 10.663, "beta": 125.02}, "sites": [["Ba", "2a", 0, 0.2141, 0], ["Sr", "2a", 0.2582, 0.2448, 0.7487], ["Sr", "2a", 0.5201, 0.3011, 0.4943], ["U", "2a", 0.7607, 0.2496, 0.2513], ["O", "2a", 0.1015, 0.2111, 0.4758], ["O", "2a", 0.4413, 0.3026, 0.0243], ["O", "2a", 0.5355, 0.0716, 0.303], ["O", "2a", 0.631, 0.4885, 0.8147], ["O", "2a", 0.8656, 0.027, 0.6851], ["O", "2a", 0.983, 0.4418, 0.2062]], "relaxed_in": "r²SCAN", "starting_structure": "a calculated one from the Materials Project"}, "ground_state": {"method": "r²SCAN", "program": "our DFT code", "energy_above_hull_meV_per_atom": 11, "magnetic_order": "none"}, "run_times": {"this_property": ["Our DFT code, r²SCAN single point with Bader charges (20 atoms, 120 k-points): 10 s on 16 vCPUs (AMD EPYC)."]}}